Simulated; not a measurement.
{"formula": "Ce3BeCrS7", "space_group": "P6_3", "property": "a calculation that gave no result", "of": {"calculation": "harmonic phonons", "settings": {"functional": "r2SCAN", "listed": true}}, "method": {"name": "harmonic phonons, for the crystal as relaxed in r²SCAN", "program": "dft"}, "notes": ["The remaining notes are on the crystal's structure and ground state.", "r²SCAN leaves the 4f electron of trivalent Ce at the Fermi level, which can make an insulator a metal. A partly filled 4f shell has several states in r²SCAN, and a calculation can end in one that is up to 0.1 eV per atom above the lowest.", "Beside the open 4f shell of trivalent Ce, Eu or Yb, the gap in r²SCAN usually opens at the 4f levels, and was 4 to 8 times too narrow in our tests on five oxides.", "r²SCAN can choose the wrong magnetic order, or give one to a crystal that really has none."], "caution": "The crystal's structure or ground state is in some doubt; see the notes after the results.", "structure": {"cell": {"a": 10.032, "c": 5.989}, "sites": [["Ce", "6c", 0.1442, 0.3905, 0], ["Be", "2b", "1/3", "2/3", 0.4126], ["Cr", "2a", 0, 0, 0.309], ["S", "2b", "1/3", "2/3", 0.7639], ["S", "6c", 0.0829, 0.2185, 0.5622], ["S", "6c", 0.1093, 0.5889, 0.2836]], "relaxed_in": "r²SCAN", "starting_structure": "a calculated one from the Materials Project"}, "ground_state": {"method": "r²SCAN", "program": "dft", "energy_above_hull_meV_per_atom": 23, "magnetic_order": "ferrimagnetic", "kind_of_order_is_decided_in_this_method": false}, "notes_on_the_results": {"notes": ["It was stopped before it finished.", "The remaining notes are on the crystal's structure and ground state.", "The magnetic order is undecided, since the lowest states are too close to rank with confidence.", "In its magnetic order, a distortion shifts atoms by up to 0.01 Å, which is averaged out in the structure that is given."]}, "run_times": {"this_calculation": ["r²SCAN single point, with its SCF unconverged, 111 runs (spin-polarised): from 19 min (24 atoms, 128 k-points) to 1.9 h (48 atoms, 64 k-points) on 16 vCPUs, summing to 116 h.", "r²SCAN single point (24 atoms, 128 k-points, spin-polarised): 27 min on 16 vCPUs (Intel Xeon).", "r²SCAN single point (24 atoms, 128 k-points, spin-polarised): 67 min on 32 vCPUs (Intel Xeon).", "Together these used 1901 vCPU-hours."]}}